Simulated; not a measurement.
{"formula": "Sc2W2C3", "space_group": "C2/m", "property": "plasma frequency and Fermi velocity", "method": {"name": "r²SCAN", "program": "The DFT code and BoltzTraP2 26.3.1", "known_error": "In our tests on 28 metals, its plasma frequencies missed the measured ones by 13% in the median and were mostly too high, most of all in the magnets Fe and FeSn, at 1.7 and 2.6 times the measured."}, "notes": ["BoltzTraP2 interpolated the bands from 614 irreducible k-points. The sums over the Fermi surface are at 300 K, without spin–orbit coupling. The plasma frequency is Drude's, unscreened. All electrons are taken to have one mean free path λ, which isn't calculated. Correlations that make electrons heavier are left out."], "values": {"plasma_frequency_eV": 3.59, "rms_fermi_velocity_1e5_m_per_s": 4.91, "resistivity_times_mean_free_path_1e-16_ohm_m2": 19.8, "lowest_plasma_frequency_eV": 2.6, "highest_plasma_frequency_eV": 4.21, "resistivity_times_mean_free_path_along_best_axis_1e-16_ohm_m2": 14.8, "resistivity_times_mean_free_path_along_worst_axis_1e-16_ohm_m2": 35.7}, "structure": {"cell": {"a": 10.975, "b": 3.182, "c": 5.456, "beta": 108.1}, "sites": [["Sc", "4i", 0.3839, 0, 0.1587], ["W", "4i", 0.1482, 0, 0.3346], ["C", "2a", 0, 0, 0], ["C", "4i", 0.2471, 0, 0.7443]], "relaxed_in": "r²SCAN", "starting_structure": "a calculated one from the Open Quantum Materials Database"}, "ground_state": {"method": "r²SCAN", "program": "dft", "energy_above_hull_meV_per_atom": 0, "magnetic_order": "none"}, "notes_on_the_results": {"notes": ["The plasma frequency is 4.21 eV at 20° from [101], 3.78 along b and 2.60 at 19° from [10−1], with a root mean square of 3.59. On their own k-mesh, these sums have 0.27 states per eV and atom at the Fermi level.", "The resistivity times λ is 14.8 × 10⁻¹⁶ Ω m² at 22° from [101], 17.9 along b and 35.7 at 16° from [10−1], with a harmonic mean of 19.8."]}, "run_times": {"this_property": ["r²SCAN single point with band energies, 3 runs (7 atoms, 525 k-points): from 10 s (bands at 614 k-points) to 13 s (bands at 320 k-points) on 16 vCPUs (AMD EPYC), summing to 35 s.", "BoltzTraP2, band interpolation and Boltzmann transport, 2 runs (7 atoms, 4 bands): 4 s (262 irreducible k-points) and 5 s (614 irreducible k-points) on 4 vCPUs (AMD EPYC).", "Together these used 9.9 vCPU-minutes."]}}